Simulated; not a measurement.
{"formula": "Ni2TeO6", "space_group": "P4_2/mnm", "property": "Bader charges", "method": {"name": "r²SCAN+U (U = 2.4 eV on Ni), with Bader's analysis of the density", "program": "our DFT code", "known_error": "In our tests on over 100 crystals, our DFT code's and VASP's mean charges of an element differed by 0.01 e in the median, and by about 0.3 e at most, in perchlorates, where our DFT code's match a calculation with all the electrons."}, "notes": ["A Bader charge is not an oxidation state: in a salt it's usually smaller, and in an alloy it also counts how the atoms share the space.", "Our own script averages the atoms' charges, and gives any maximum of the density on a bond between two like atoms of a non-metal or metalloid to those atoms.", "Electrons between the atoms, as in an electride, count as an atom's unless the density has a maximum there.", "The values leave out spin–orbit coupling.", "The remaining notes are on the crystal's structure and ground state.", "r²SCAN+U can choose the wrong magnetic order, or give one to a crystal that really has none."], "caution": "The crystal's structure or ground state is in some doubt; see the notes after the results.", "structure": {"cell": {"a": 4.527, "c": 8.891}, "sites": [["Ni", "4e", 0, 0, 0.3334], ["Te", "2a", 0, 0, 0], ["O", "4f", 0.3047, 0.3047, 0], ["O", "8j", 0.3086, 0.3086, 0.3329]], "relaxed_in": "r²SCAN+U (U = 2.4 eV on Ni)", "starting_structure": "a guess, made by putting other elements into another crystal's structure, and relaxing or resizing it with learned potentials"}, "values": {"mean_charges_e": {"Ni": 1.53, "Te": 3.42, "O": -1.08}, "mean_basin_volumes_Å3": {"Ni": 7.5, "Te": 8.7, "O": 11.2}}, "ground_state": {"method": "r²SCAN+U", "program": "our DFT code", "energy_above_hull_meV_per_atom": 69, "magnetic_order": "ferromagnetic", "kind_of_order_is_decided_in_this_method": false}, "notes_on_the_results": {"notes": ["The remaining notes are on the crystal's structure and ground state.", "The magnetic order is undecided, since the lowest states are too close to rank with confidence.", "The crystal comes out as a metal with its U, which suits insulators: a U favours moments, and an order of charges or orbitals that would open a gap can be missed."]}, "run_times": {"this_property": ["Our DFT code, r²SCAN+U single point with Bader charges (18 atoms, 486 k-points, spin-polarised): 62 s on 16 vCPUs (Intel Xeon)."]}}